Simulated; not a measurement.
{"formula": "Sr2InTaO6", "space_group": "I4/m", "property": "point defect", "of": {"defect": "In vacancy"}, "method": {"name": "r²SCAN supercell at one k-point, searched from several starting structures in PBEsol, corrected for its size, and set against HSE06's band edges", "program": "VASP 6.6.1, with our DFT code for the band edges and the permittivity, and pydefect 0.10.1 for the correction"}, "notes": ["Charges from +3 to −3 were calculated, in a supercell of 60 atoms whose images lie 9.9 Å apart. There, at one mean-value k-point, away from Γ, VASP relaxed 55 defect structures with PBEsol, and then, with r²SCAN, the best at each charge that the defect held. A relaxation stops, often at its first step in the second functional, once it is predicted to gain under 4 meV more in the first or 8 meV in the second, and that gain is counted. One that runs out of steps may have up to 50 meV left. The size correction (after Kumagai and Oba) uses a static permittivity of 20 to 28 by axis.", "The remaining notes are on the crystal's structure and ground state.", "A real form can lie above another if it is made at high pressure or temperature. DFT can also misrank two forms, as r²SCAN puts rutile above anatase, and hcp Co above bcc.", "In a wide-gap oxide of Ti, V, Nb, Ta, Mo or W, the gap in r²SCAN is typically 0 to 15% below the measured edge of absorption, by our tests."], "caution": "Some of these results are doubtful; see the notes after them.", "values": {"host_band_gap_eV": 5.9, "stable_charges": [3, 2, 1, -3], "transition_levels": [{"charges": "+3/+2", "above_valence_band_eV": null, "below_conduction_band_eV": null}, {"charges": "+2/+1", "above_valence_band_eV": null, "below_conduction_band_eV": null}, {"charges": "+1/-3", "above_valence_band_eV": 1.47, "below_conduction_band_eV": 4.43}], "formation_energy_with_fermi_level_at_valence_band_top_eV": {"+3": null, "+2": null, "+1": 3.21, "0": 4.82, "-1": 6.78, "-3": 9.1}, "formation_energy_with_fermi_level_in_mid_gap_eV": 0.26, "growth_for_these_energies": {"favours_the_defect": "most", "chemical_potentials_from_elements_at_0_K_eV": {"In": -3.47}, "in_equilibrium_with": ["O₂ gas at 1000 K and 1 bar", "solid Sr₄Ta₂O₉ from Alexandria"]}, "opposite_growth": {"chemical_potentials_from_elements_at_0_K_eV": {"In": 0.0}, "in_equilibrium_with": ["elemental In"], "adds_to_formation_energy_eV": 3.47}, "unpaired_electrons": {"+3": 0, "+2": 1, "+1": 0, "-3": 0}}, "structure": {"cell": {"a": 5.707, "c": 8.248}, "sites": [["Sr", "4d", 0, 0.5, 0.25], ["In", "2a", 0, 0, 0], ["Ta", "2b", 0, 0, 0.5], ["O", "4e", 0, 0, 0.2596], ["O", "8h", 0.2063, 0.3144, 0]], "relaxed_in": "r²SCAN", "starting_structure": "a calculated one from the Materials Project"}, "ground_state": {"method": "r²SCAN", "program": "our DFT code", "energy_above_hull_meV_per_atom": 7, "magnetic_order": "none"}, "notes_on_the_results": {"notes": ["The perfect crystal gains by a distortion that a defect or a carrier set off in another calculation, so it is probably unstable at 0 K, and these numbers are for the undistorted form.", "Aligned by the mean electrostatic potential, HSE06's valence-band top lies 0.75 eV below r²SCAN's, and its conduction-band bottom 0.31 eV above r²SCAN's, whose gap is 4.84 eV with the supercell's settings. These values leave out spin–orbit coupling, which narrows the ground state's gap by 0.04 eV. Unless it is said below, a deep level stays put while those edges move, so its depth changes by that edge's shift.", "The level (+1/−3) takes more than one electron at once (negative U), and there the charge 0 lies 0.13 eV higher, −1 lies 0.62 eV higher and −2 lies 0.18 eV higher with its hole self-trapped (and its self-interaction taken out).", "At a charge of −3, its 6 nearest O (at first 2.14 Å away) move about 0.15 Å outwards. At a charge of +1, one O atom nearby moves 1.9 Å, and then has 2 O at 1.46 Å. At a charge of +2, with one unpaired electron and 87% of the atoms' spin on three O, one O atom nearby moves 1.8 Å, and then has 2 O at 1.33 to 1.38 Å. At a charge of +3, one O atom nearby moves 2.0 Å, into the empty site, and then has 2 O at 1.39 to 1.43 Å, while one other O atom moves 1.4 Å, and 4 atoms have between them formed 3 O–O bonds of 1.39 to 1.47 Å.", "At a charge of −1 it or the atoms near it can rearrange, but the best such structure that was found misses being stable by 0.62 eV where it comes nearest: one O atom nearby moves 1.2 Å, and then has 1 O at 1.51 Å, while one other O atom moves 0.6 Å towards the site.", "At a charge of +1, 0 and −1 at least one starting structure didn't settle, or rearranged the whole cell, and is left out. At a charge of −1 or above, the vacancy's holes can bond the anions around it in many ways. So further starting structures brought those anions together, or moved one towards the empty site. The most promising new structures, if any, were also relaxed in r²SCAN, and count where it finds them clearly lower. A still lower one isn't ruled out.", "Where this defect's charge is +3, +2 or +1, an atom has left its site, or a carrier lies some way off, so the defect has no clear centre. The size correction's point charge is then put at whichever of several places, among the defect's parts, makes the correction largest. One point charge describes so extended a defect only roughly, so those energies and their levels are less sure.", "With the Fermi level at the valence-band top, the formation energy is 7.81 eV at a charge of −2. By these runs that charge is never stable.", "O₂ is taken as no richer than at 1000 K and 1 bar, and all else is at 0 K. With the Fermi level less than 2.86 eV below the conduction-band bottom its energy is below zero, so it would form until it had pushed the Fermi level back.", "The size correction reaches 1.6 eV, so the energy at a charge of −3 is less sure. The charge +2 is stable by only 0.02 eV, which is within this method's error, so it may not be stable at all. Only the nearest neighbours are listed, so longer bonds may be left out. In such a compound of Ta, HSE06's gap may be too wide as well as too narrow, and the levels' depths err with it. The edges' error also passes into the formation energies of charged states, and of those with a shallow or localised carrier.", "At one or more charges, the potentials at the distant atoms, on which the correction for the supercell's size is aligned, disagree among themselves. So that correction is unusually uncertain there, and the values that it's likeliest to spoil aren't given.", "The remaining notes are on the crystal's structure and ground state.", "The crystal lies 7 meV per atom above another structure of this formula, a measured one (COD 1544359) in space group P2_1/c."], "on_the_method": {"known_error": "This sort of defect wasn't checked systematically, but donors' levels deeper than 0.1 eV were 0.4 eV from measured ones on average, and anion vacancies' 0.6 eV; formation energies were 0.5 eV off for Schottky and Frenkel pairs, nearly all in halides, and a like calculation of neutral oxygen vacancies was 0.8 eV off."}}, "run_times": {"this_property": ["Our DFT code, HSE06 single point with band energies (10 atoms, 4×4×4 k-mesh, bands at 3 k-points): 43 s on 16 vCPUs (AMD EPYC).", "Our DFT code, r²SCAN single point with band energies (10 atoms, 5×5×5 k-mesh, bands at 4 k-points): 7 s on 4 vCPUs (AMD EPYC).", "Our DFT code, r²SCAN DFPT Γ-point phonons, permittivity and Born charges with their ground state (10 atoms, 4×4×4 k-mesh, further k-points of its own for the field's response): 16 s on 16 vCPUs (AMD EPYC).", "pydefect, finite-size charge corrections, 68 runs: 2 to 3 s each on 4 vCPUs, summing to 2.4 min.", "Its runs, timed or not, include those on the perfect crystal, and any on an element, but not those behind its hull of competing phases."]}}